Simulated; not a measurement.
{"formula": "Co3P6O20", "space_group": "C222_1", "property": "relaxed structure and formation energy", "method": {"name": "r²SCAN+U (U = 2.3 eV on Co)", "program": "dft", "known_error": "On oxides and halides with a U in our tests, it missed measured formation enthalpies by 0.03 eV per atom and volumes by 1% on average. Its competing phases and elements may have used any of our builds. Put on one zero, their energies agreed within 0.13 meV per atom in nine of ten, but about one magnetic run in fifty ended in another state."}, "notes": ["DFT took every step of the relaxation. No distortion of lower symmetry was looked for, except any that an order of spins or orbitals brings, so the crystal may be unstable against one.", "The hull is built from a list of measured and predicted phases of these elements, in the same method. Most of those were relaxed by a learned potential and then loosely by DFT, which in a few left the potential's cell as it was.", "The energies of the metals with a U, and of O₂, F₂ and Cl₂, each have a shift that is fitted to measured formation enthalpies.", "A label such as Co1 counts that element's sites, in the structure's order.", "The formation energy is relative to Co's fitted energy, black P (measured enthalpies usually start from red P or else from white P, which lies higher) and O₂'s fitted energy.", "In our tests on oxides, the gap in r²SCAN with a U missed measured ones by 0.5 eV on average, and was about as often too wide as too narrow.", "r²SCAN+U can choose the wrong magnetic order, or give one to a crystal that really has none."], "caution": "Some of these results are doubtful; see the notes after them.", "structure": {"cell": {"a": 10.123, "b": 13.142, "c": 12.239}, "sites": [["Co", "4a", 0.1392, 0, 0], ["Co", "4b", 0, 0.2422, 0.25], ["Co", "4b", 0, 0.7002, 0.25], ["P", "8c", 0.0556, 0.2031, 0.5151], ["P", "8c", 0.2313, 0.1394, 0.683], ["P", "8c", 0.2377, 0.0602, 0.2229], ["O", "8c", 0.0105, 0.2874, 0.5921], ["O", "8c", 0.0318, 0.1095, 0.9731], ["O", "8c", 0.0772, 0.2405, 0.4016], ["O", "8c", 0.1242, 0.3479, 0.2021], ["O", "8c", 0.1295, 0.137, 0.2108], ["O", "8c", 0.1307, 0.4007, 0.7625], ["O", "8c", 0.1387, 0.194, 0.7582], ["O", "8c", 0.1942, 0.0212, 0.6857], ["O", "8c", 0.1992, 0.1673, 0.5595], ["O", "8c", 0.2448, 0.5004, 0.6166]], "relaxed_in": "r²SCAN+U (U = 2.3 eV on Co)", "before_relaxation": {"source": "a calculated one from the Materials Project", "space_group": "C222_1", "cell": {"a": 10.123, "b": 13.285, "c": 12.396}, "sites": [["Co", "4a", 0.1393, 0, 0], ["Co", "4b", 0, 0.2429, 0.25], ["Co", "4b", 0, 0.6994, 0.25], ["P", "8c", 0.0538, 0.2049, 0.514], ["P", "8c", 0.2293, 0.139, 0.6828], ["P", "8c", 0.2384, 0.0612, 0.2224], ["O", "8c", 0.0154, 0.2923, 0.5875], ["O", "8c", 0.0425, 0.1157, 0.9765], ["O", "8c", 0.0808, 0.2372, 0.3992], ["O", "8c", 0.124, 0.3493, 0.1995], ["O", "8c", 0.1297, 0.1388, 0.2097], ["O", "8c", 0.1316, 0.4027, 0.7688], ["O", "8c", 0.1399, 0.1974, 0.757], ["O", "8c", 0.1873, 0.0222, 0.6912], ["O", "8c", 0.1952, 0.1612, 0.5586], ["O", "8c", 0.2413, 0.4956, 0.6148]]}}, "values": {"formation_energy_eV_per_atom": -1.989, "energy_above_hull_meV_per_atom": 88, "band_gap_eV": 0.37, "gap_is_direct": false, "least_direct_gap_eV": 0.39, "density_g_per_cm3": 2.78, "volume_Å3_per_atom": 14.04, "magnetic_order": "ferrimagnetic", "kind_of_order_is_decided_in_this_method": false, "net_moment_μB_per_formula_unit": 3.0, "dimensions_of_bonding": 3, "is_polar": false, "nearest_neighbours_Å": {"P–O": 1.49, "Co–O": 1.83}, "neighbours": {"Co1": "4 O (2 at 1.83 and 2 at 1.85 Å) [CoO₄ tetrahedron, angles 101 to 121°]", "Co2": "6 O (4 at 1.96 and 2 at 2.01 Å) [CoO₆ octahedron]", "Co3": "6 O (2 at 1.88, 2 at 1.94 and 2 at 1.98 Å) [CoO₆ octahedron, angles 86 to 96°]", "P1, P2 and P3": "4 O at 1.49 to 1.62 Å", "O1, O2, O3, O4, O5, O6, O7 and O10": "1 P at 1.49 to 1.54 Å and 1 Co at 1.83 to 2.01 Å (P–O–Co 125 to 164°)", "O8 and O9": "2 P at 1.59 to 1.62 Å (125 to 127° apart)"}, "lowest_mixture_of_other_formulas": [{"formula": "CoP2O6", "space_group": "C2/c", "share_of_atoms": 0.931, "formation_energy_eV_per_atom": -2.231, "structure_is_from": "the Materials Project"}, {"formula": "O2", "share_of_atoms": 0.069}], "energy_above_that_mixture_meV_per_atom": 88, "lower_form_from_a_second_start": {"space_group": "C222_1", "cell": {"a": 9.857, "b": 13.006, "c": 12.148}, "sites": [["Co", "4a", 0.1484, 0, 0], ["Co", "4b", 0, 0.2485, 0.25], ["Co", "4b", 0, 0.7132, 0.25], ["P", "8c", 0.0547, 0.2032, 0.5172], ["P", "8c", 0.2299, 0.1295, 0.6836], ["P", "8c", 0.2437, 0.0706, 0.2214], ["O", "8c", 0.0217, 0.2917, 0.5962], ["O", "8c", 0.042, 0.1127, 0.9707], ["O", "8c", 0.0793, 0.2411, 0.4033], ["O", "8c", 0.123, 0.3598, 0.2072], ["O", "8c", 0.1317, 0.1466, 0.2033], ["O", "8c", 0.1265, 0.3896, 0.7727], ["O", "8c", 0.1334, 0.1852, 0.7606], ["O", "8c", 0.1906, 0.0108, 0.6877], ["O", "8c", 0.1999, 0.1586, 0.56], ["O", "8c", 0.2312, 0.4924, 0.6169]]}}, "notes_on_the_results": {"notes": ["Through its 4 O, Co1 shares corners with 4 P. Through their 6 O, Co2 and Co3 each share corners with 6 P. Through their 4 O, P1 and P3 each share corners with 3 Co and 1 P (P–O–P 125 to 127°). Through its 4 O, P2 shares corners with 2 Co and 2 P (P–O–P 125 to 127°).", "Started from a learned potential's guess instead, DFT relaxes the crystal into another form, with space group C222_1 and 13.43 Å³ per atom, which is 7 meV per atom lower, and which the energy above the hull doesn't count. That form is ferrimagnetic, with moments of up to 3.14 μB within atomic spheres.", "Neighbours in that form: Co1 has 4 O (2 at 1.84 and 2 at 1.85 Å) [CoO₄ tetrahedron, angles 100 to 118°]. Co2 has 6 O (2 at 1.94, 2 at 1.96 and 2 at 2.02 Å) [CoO₆ octahedron, angles 85 to 94°]. Co3 has 6 O (2 at 1.85, 2 at 1.87 and 2 at 1.88 Å) [CoO₆ octahedron, angles 84 to 93°]. P1, P2 and P3 have 4 O at 1.48 to 1.63 Å. O1, O2, O3, O4, O5, O6, O7 and O10 have 1 P at 1.48 to 1.53 Å and 1 Co at 1.84 to 2.02 Å (P–O–Co 124 to 163°). O8 and O9 have 2 P at 1.58 to 1.63 Å (124 to 125° apart).", "The other values and the later notes are of the crystal, and not of that form.", "No other structure of this formula was found to lie lower.", "The magnetic order is undecided, since the lowest states are too close to rank with confidence.", "Occupations of the d shells' natural orbitals, out of 1 for each spin, with U = 2.3 eV on Co: Co1, majority 1.00, 0.99 × 4 and minority 0.99, 0.28, 0.23, 0.21, 0.17; Co2, majority 1.00 × 3, 0.99 × 2 and minority 1.00, 0.26 × 2, 0.12, 0.11; Co3, majority 1.00 × 2, 0.99 × 3 and minority 0.63, 0.37, 0.31, 0.23, 0.19.", "The electrons with a U may settle in several states, and this is the lowest that a search found in this cell.", "The band gap is indirect, from Γ to the zone-boundary point k = (0, 1, 0). Both edges of the gap belong to the majority spin. The least direct gap within one spin lies at Γ. Here k is in the reciprocal axes of the conventional cell."]}, "run_times": {"relaxation_and_ground_state": ["The learned potential PET-OMat, first guess at the structure, which DFT may not use (58 atoms): 12 s on 4 vCPUs (Intel Xeon).", "r²SCAN+U single point, 19 runs (58 atoms): from 36 s (16 k-points, light settings) to 11 min (16 k-points, spin-polarised) on 4 vCPUs, summing to 60 min.", "r²SCAN+U single point, 7 runs (spin-polarised): from 5 s (58 atoms, 32 k-points, light settings) to 12 s (116 atoms, 36 k-points) on one H100 GPU, summing to 48 s.", "r²SCAN+U single point, 68 runs (spin-polarised): from 16 s (58 atoms, 8 k-points, light settings) to 4.8 min (116 atoms, 32 k-points) on 16 vCPUs, summing to 70 min.", "r²SCAN+U search for the lowest filling of the orbitals (58 atoms, 4 k-points, spin-polarised, light settings): 13 min on 16 vCPUs (AMD EPYC).", "r²SCAN+U search for the lowest filling of the orbitals (58 atoms, 4 k-points, spin-polarised, light settings): 2.0 min on one H100 GPU.", "r²SCAN+U search for the lowest filling of the orbitals, 2 runs (58 atoms, 4 k-points, spin-polarised, light settings): 88 to 89 s each on 4 vCPUs.", "r²SCAN+U relaxation, 7 runs: from 24 s (58 atoms, 16 k-points, 8 steps) to 4.9 min (116 atoms, 3×3×3 k-mesh, spin-polarised, 7 steps) on 16 vCPUs (AMD EPYC), summing to 16 min.", "r²SCAN+U relaxation, 4 runs: from 5 s (58 atoms, 60 k-points, 2 steps) to 16 s (116 atoms, 3×3×3 k-mesh, spin-polarised, 9 steps) on one H100 GPU, summing to 39 s.", "r²SCAN+U relaxation (58 atoms, 32 k-points, 8 steps): 3.7 min on 4 vCPUs (Intel Xeon 6975P-C).", "r²SCAN+U single point (58 atoms, 32 k-points, light settings): 68 s on 16 vCPUs (AMD EPYC).", "r²SCAN+U single point with band energies, 2 runs (58 atoms, 64 k-points, spin-polarised): 83 s (bands at 8 k-points) and 3.1 min (bands at 54 k-points) on 16 vCPUs.", "Together these used 32 vCPU-hours and 3.5 min of an H100."]}}